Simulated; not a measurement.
{"formula": "SrRhPd2B", "space_group": "P4/mmm", "property": "electric field gradients and quadrupole couplings", "method": {"name": "r²SCAN", "program": "our DFT code", "known_error": "In our tests on 74 crystals, 83 quadrupole couplings of various elements lay typically 10% from the measured ones, and within 25% four times in five, though small ones can be far off."}, "notes": ["The gradients are for atoms at rest. Vzz is the tensor's principal value of largest size. A coupling is the size of eQVzz/h, for the isotope's tabulated quadrupole moment Q (Stone, IAEA, INDC(NDS)-0833, 2021).", "The gradient at Pd is what is left of large parts that cancel. In our repeats of gradients over 0.3 × 10²¹ V/m² that passed our other checks, our DFT code's and VASP's sizes differed by over a quarter at 3 of 36 sites of Pd and 12 of 55 of Pt."], "caution": "Some of these results are doubtful; see the notes after them.", "structure": {"cell": {"a": 4.359, "c": 4.202}, "sites": [["Sr", "1a", 0, 0, 0], ["Rh", "1c", 0.5, 0.5, 0], ["Pd", "2e", 0, 0.5, 0.5], ["B", "1d", 0.5, 0.5, 0.5]], "relaxed_in": "r²SCAN", "starting_structure": "a calculated one from the Alexandria database"}, "values": {"sites": {"Sr": {"Vzz_1e21_V_per_m2": 2.13, "asymmetry": 0.0, "isotope": "87Sr", "quadrupole_coupling_size_MHz": 15.7, "highest_NQR_line_MHz": 2.61}, "Rh": {"Vzz_1e21_V_per_m2": -0.26, "asymmetry": 0.0}, "Pd": {"Vzz_1e21_V_per_m2": -6.39, "asymmetry": 0.58, "isotope": "105Pd", "quadrupole_coupling_size_MHz": 102, "highest_NQR_line_MHz": 28.9}, "B": {"Vzz_1e21_V_per_m2": -0.38, "asymmetry": 0.0, "Vzz_axis": "along c (towards a neighbouring Rh)", "isotope": "11B", "quadrupole_coupling_size_MHz": 0.373, "highest_NQR_line_MHz": 0.186}}}, "ground_state": {"method": "r²SCAN", "program": "our DFT code", "energy_above_hull_meV_per_atom": 93, "magnetic_order": "none"}, "notes_on_the_results": {"notes": ["By Löwdin's projections, B's p orbital along the axis of Vzz holds 0.83 electrons, and the two across it 0.84 each on average. These counts move charge from anions to cations, so they compare only between sites with like neighbours, and to about 0.03 electron. In our tests an imbalance of under 0.2 electron followed the gradient poorly.", "At Sr, Rh and Pd, a coarser mesh of k-points may change the gradient by up to a quarter, or by 0.04 × 10²¹ V/m² where it is small."]}, "run_times": {"this_property": ["Our DFT code, r²SCAN single point with electric field gradients, 2 runs (5 atoms): 17 s (2,304 k-points) and 29 s (4,732 k-points) on 4 vCPUs (Intel Xeon).", "Our DFT code, r²SCAN single point (5 atoms, 1,024 k-points): 14 s on 4 vCPUs (Intel Xeon).", "Together these used 4.0 vCPU-minutes."]}}